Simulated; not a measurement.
{"formula": "KAl(CO3)(OH)2", "space_group": "Cmcm", "property": "electronic permittivity and Born charges", "method": {"name": "HSE06 perturbation theory, with the ions held, on the structure from r²SCAN", "program": "dft", "known_error": "In our tests of HSE06 on 19 crystals without moments, the electronic permittivity was typically 2% from the measured one, and at worst 35% too low, but no tested crystal was molecular or hydrogen-bonded."}, "notes": ["The indices and the reflectance, at normal incidence, hold well below the gap and above the vibrations, and the polarisability is by Clausius and Mossotti's relation. A single permittivity is a mean over directions, and the single index and the reflectance follow from the mean electronic permittivity. The principal indices are listed lowest first, and the birefringence is their spread.", "Tensors have x along a and y in the plane of a and b, and a Born tensor is that of the atom at its site's listed position, with a row for each direction of the field. An element's sites are numbered in the structure's order.", "The structure's stability wasn't tested in HSE06.", "The remaining notes are on the crystal's structure and ground state.", "The gap in r²SCAN is typically 20 to 30% too narrow, by our tests."], "values": {"electronic_permittivity": 2.36, "refractive_index": 1.53, "principal_refractive_indices": [1.461, 1.549, 1.591], "birefringence": 0.13, "reflectance_below_the_gap": 0.045, "electronic_polarisability_Å3_per_formula_unit": 7.86, "electronic_permittivity_tensor": [[2.13, 0, 0], [0, 2.53, 0], [0, 0, 2.4]], "born_charges_e": [{"site": "K", "mean": 1.18, "tensor": [[1.2, 0, 0], [0, 1.15, 0], [0, 0, 1.2]]}, {"site": "Al", "mean": 2.91, "tensor": [[2.46, 0, 0], [0, 3.1, 0.1], [0, -0.59, 3.16]]}, {"site": "H", "mean": 0.61, "tensor": [[0.67, -0.32, 0], [-0.39, 0.76, 0], [0, 0, 0.39]]}, {"site": "C", "mean": 2.16, "tensor": [[0.28, 0, 0], [0, 3.32, 0], [0, 0, 2.87]]}, {"site": "O1", "mean": -1.55, "tensor": [[-0.94, 0, 0], [0, -2.66, 0], [0, 0, -1.06]]}, {"site": "O2", "mean": -1.47, "tensor": [[-0.67, 0, 0], [0, -1.82, -0.65], [0, -0.63, -1.92]]}, {"site": "O3", "mean": -1.48, "tensor": [[-1.5, -0.16, 0], [-0.25, -1.39, 0], [0, 0, -1.55]]}]}, "measured": ["Measured: refractive index 1.54 (at 589 nm, middle principal value).", "Measured: refractive index 1.544 (at 589 nm, greatest principal value).", "Measured: refractive index 1.502 (at 589 nm, least principal value)."], "structure": {"cell": {"a": 6.272, "b": 11.956, "c": 5.641}, "sites": [["K", "4c", 0, 0.3419, 0.25], ["Al", "4a", 0, 0, 0], ["H", "8g", 0.2127, 0.5803, 0.25], ["C", "4c", 0, 0.788, 0.25], ["O", "4c", 0, 0.6819, 0.25], ["O", "8f", 0, 0.1584, 0.5505], ["O", "8g", 0.1998, 0.0131, 0.25]], "relaxed_in": "r²SCAN", "starting_structure": "a calculated one from the Materials Project"}, "ground_state": {"method": "r²SCAN", "program": "dft", "energy_above_hull_meV_per_atom": 0, "magnetic_order": "none"}, "run_times": {"this_property": ["HSE06 single point (20 atoms, 16 k-points): 6 s on 16 vCPUs (AMD EPYC).", "HSE06 DFPT permittivity and Born charges with their ground state (20 atoms, 16 k-points, further k-points of its own for the field's response): 19 s on 16 vCPUs (AMD EPYC).", "Together these used 6.7 vCPU-minutes."]}}